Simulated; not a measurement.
{"formula": "CoAsS", "space_group": "P2_13", "property": "Bader charges", "method": {"name": "r²SCAN, with Bader's analysis of the density", "program": "our DFT code", "known_error": "In our tests on over 100 crystals, our DFT code's and VASP's mean charges of an element differed by 0.01 e in the median, and by about 0.3 e at most, in perchlorates, where our DFT code's match a calculation with all the electrons."}, "notes": ["A Bader charge is not an oxidation state: in a salt it's usually smaller, and in an alloy it also counts how the atoms share the space.", "Our own script averages the atoms' charges, and gives any maximum of the density on a bond between two like atoms of a non-metal or metalloid to those atoms.", "The remaining notes are on the crystal's structure and ground state.", "A real form can lie above another if it is made at high pressure or temperature. DFT can also misrank two forms, as r²SCAN puts rutile above anatase, and hcp Co above bcc.", "The gap in r²SCAN is typically 20 to 30% too narrow, by our tests."], "caution": "The crystal's structure or ground state is in some doubt; see the notes after the results.", "values": {"mean_charges_e": {"Co": 0.43, "As": 0.2, "S": -0.63}, "mean_basin_volumes_Å3": {"Co": 10.3, "As": 16.1, "S": 16.6}}, "structure": {"cell": {"a": 5.561}, "sites": [["Co", "4a", 0.0065, 0.0065, 0.0065], ["As", "4a", 0.3798, 0.3798, 0.3798], ["S", "4a", 0.6176, 0.6176, 0.6176]], "relaxed_in": "r²SCAN", "starting_structure": "a calculated one from the Materials Project"}, "ground_state": {"method": "r²SCAN", "program": "our DFT code", "energy_above_hull_meV_per_atom": 12, "magnetic_order": "none"}, "notes_on_the_results": {"notes": ["The remaining notes are on the crystal's structure and ground state.", "The crystal lies 12 meV per atom above another structure of this formula, one from the Materials Project in space group Pmn2_1."]}, "run_times": {"this_property": ["Our DFT code, r²SCAN single point with Bader charges (12 atoms, 250 k-points): 25 s on 4 vCPUs (AMD EPYC)."]}}